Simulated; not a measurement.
{"formula": "SrMg3Ge2", "space_group": "C2/m", "property": "band gap", "method": {"name": "HSE06, without phonons or spin–orbit coupling", "program": "dft", "known_error": "In our tests HSE06 closed several narrow gaps, of up to 0.3 eV, and an optical one of 0.75 eV. A zero can also be false where the real crystal has a lower symmetry."}, "values": {"band_gap_eV": 0.0}, "structure": {"cell": {"a": 17.956, "b": 4.374, "c": 10.989, "beta": 104.04}, "sites": [["Sr", "2a", 0, 0, 0], ["Sr", "4i", 0.1543, 0, 0.7042], ["Mg", "2d", 0, 0.5, 0.5], ["Mg", "4i", 0.0426, 0, 0.3422], ["Mg", "4i", 0.214, 0, 0.3931], ["Mg", "4i", 0.3229, 0, 0.0264], ["Mg", "4i", 0.3762, 0, 0.7872], ["Ge", "4i", 0.1971, 0, 0.1359], ["Ge", "4i", 0.3567, 0, 0.5329], ["Ge", "4i", 0.4667, 0, 0.2101]], "relaxed_in": "r²SCAN", "starting_structure": "a calculated one from the Alexandria database"}, "ground_state": {"method": "r²SCAN", "program": "dft", "energy_above_hull_meV_per_atom": 51, "band_gap_eV": 0.0, "magnetic_order": "none"}, "run_times": {"this_property": ["HSE06 single point with band energies (18 atoms, 36 k-points, bands at 9 k-points): 6.8 min on 16 vCPUs (AMD EPYC)."]}}